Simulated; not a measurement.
{"film": "amorphous In–Ga–Zn oxide (In:Ga:Zn = 5:1:3)", "defect": "one added H", "method": "Plane-wave PAW DFT in VASP 6.6.1, with the potentials In_d, Ga_d_GW, Zn, O and H, at 450 eV, in a periodic amorphous cell of about 72 metal atoms, made self-consistent at the one k-point (¼, ¼, ¼). Each run begins with a rough one in PBEsol, which in a charged cell gives a BRMIX warning, as it starts from neutral atoms. Every run is a single point at a structure that r²SCAN relaxed in our DFT code, in a cell that a learned potential had quenched. A defect's structure is a minimum from a search about one site. It needn't be the lowest there, nor its charge the stable one. The cell has one defect for about 100 O, and a uniform background cancels any charge. Its O are matched to the perfect film's by the least movement, which also names any vacant site, and a distance from the defect is from the nearest of that site and its H. r²SCAN and LAK are meta-GGAs, and HSE06 is a screened hybrid. A quadrupole coupling, as NMR sees it, is C_Q = eQV_zz/h, where V_zz is the largest principal value in size of the electric field gradient at the nucleus, with the atoms at rest and no spin. η is that tensor's asymmetry, from 0 to 1, and near 1 the sign of C_Q means little. Q is 2.85783 for ²H, −25.58 for ¹⁷O, 772 for ¹¹⁵In, 107 for ⁷¹Ga and 122 for ⁶⁷Zn, in mb (Pyykkö, Mol. Phys. 116, 1328, 2018), the last good to 8%. The cores are frozen, so their polarisation is left out. The atoms described are any H, any hydroxyl's O, the nearest metal to any H on metal and, where electrons are trapped, the nearby metal or pair of metals whose spheres gain most s electrons in r²SCAN. Beside an H, those must also match the metals that hold the electrons in our DFT code. If that leaves no O or no metal, the most changed one is added, which is that within 4 Å whose 1s level the defect moves most, up or down. In, Ga and Zn count as bonded to O within 2.65, 2.35 and 2.5 Å, and to H within 2.45, 2.2 and 2.25, and H to O within 1.3.", "film's_making": "The film is modelled by 6 cubic, periodic and stoichiometric cells of 168 atoms, with no surface and no hydrogen of their own. A learned potential cooled each from a melt, at 10 K/ps from 1,900 to 700 K, at no pressure. 2 more of this film's cells were dropped for beginning to crystallise. r²SCAN relaxed the cells to zero pressure, though a cube keeps a shear stress of about 1 GPa, and aged them: it put a vacancy (neutral, and +2) or a proton at each O, or a hydride beside each metal atom, relaxed, undid that and relaxed again, and kept any form that was over 0.04 eV lower with no O–O or metal–metal bond. A wider search can still find lower ones. A sputtered or ALD film isn't made so, and its structure may differ.", "known_errors": "Against PySCF's r²SCAN with all electrons in 11 small molecules, the gradients at In, Ga and Zn were on average 10 to 12% too small with the usual potentials, and 2 to 4% with semicore ones, which free the next s and p shells. With either they were about 4% too small at O, and 3% too large at H. In four cells of amorphous InGaZnO₄, semicore potentials raised In's by 10%, Ga's by 9% and Zn's by 4%. No value here is corrected for that. In five defects' cells with the usual potentials, a cutoff of 600 eV or four k-points moved an element's in r²SCAN by under 1% on average. No larger cell was tried, and no second code has repeated a film.", "lab_check": "Against seven measured couplings of Zn, Ga and O in crystalline oxides and hydroxides, r²SCAN's median miss was 20%, which misses our bar of 15%, LAK's 20% and HSE06's 18%. r²SCAN's were 20 to 26% too small at three Ga, 43% at the one Zn, and up to 17% too large at three O. With semicore potentials, which we tried afterwards, its median miss was 18%. We found none at In or H, or in a film.", "series": "Quadrupole couplings: added H atoms in amorphous In–Ga–Zn oxide (In:Ga:Zn = 5:1:3)", "cell": {"name": "cell 2, site 151", "atoms_with_no_defect": "In40 Ga8 Zn24 O96", "side_Å": 12.97, "film's_density_g/cm³": 6.31}, "charge": "+1", "hydrogen_is": "a hydroxyl", "atoms_within_4_Å_of_the_defect_or_described_below,_by_their_numbers_in_this_cell,_xyz_in_Å": "H 168: 0.00 0.00 0.00; O 122: 0.23 0.33 -0.88; Ga 40: 0.83 2.12 -0.86; O 158: -0.07 -2.11 1.31; O 78: -0.15 0.90 2.34; Zn 64: -0.95 -0.42 -2.31; Zn 60: 0.96 -0.76 2.26; Zn 51: -2.08 1.27 1.97; O 151: -1.89 -1.94 -1.68; O 99: 1.82 2.56 0.60; O 127: 2.70 -0.95 1.49; O 73: 1.88 -2.34 -1.19; Ga 42: 0.74 -3.16 0.03; O 79: -0.76 3.00 -0.99; O 145: -2.84 -0.54 1.75; Zn 67: -2.99 -1.58 -0.11; Ga 46: 3.19 -1.34 -0.22; O 138: 3.27 0.13 -1.27; Zn 58: 2.23 -0.64 -2.69; O 104: 0.58 -0.75 -3.59; In 19: 1.11 2.61 2.56; O 107: 1.76 2.61 -2.35; In 17: -1.90 -2.36 2.52; O 136: -1.60 0.96 -3.50", "about_this_form": ["The film doesn't go back once this defect is undone, so its changes include a lasting rearrangement."], "nuclei": [{"nucleus": "²H of atom 168", "is": "a hydroxyl's H", "neighbours_(and_how_many_O_each_metal_has)": "nearest O at 0.966 and 2.49 Å; its O has Ga at 1.90 Å (4 O), Zn at 1.99 Å (4 O)", "C_Q_MHz": {"r²SCAN": 0.298, "LAK": 0.299, "HSE06": 0.299}, "η": {"r²SCAN": 0.06, "LAK": 0.06, "HSE06": 0.06}}, {"nucleus": "¹⁷O of atom 122", "is": "a hydroxyl's O", "neighbours_(and_how_many_O_each_metal_has)": "Ga at 1.90 Å (4 O), Zn at 1.99 Å (4 O); H at 0.966 Å", "from_the_defect_Å": 0.97, "in_the_perfect_film": "Ga at 1.86 Å (4 O), Zn at 1.90 Å (4 O), Zn at 1.94 Å (4 O)", "moved_from_there_Å": 0.48, "in_the_perfect_film_in_r²SCAN": {"C_Q_MHz": 5.11, "η": 0.48}, "C_Q_MHz": {"r²SCAN": 7.1, "LAK": -7.18, "HSE06": 7.22}, "η": {"r²SCAN": 0.97, "LAK": 0.94, "HSE06": 0.96}}, {"nucleus": "⁶⁷Zn of atom 64", "is": "the most changed metal within 4 Å", "neighbours": "O at 1.90, 1.94, 1.99 and 2.02 Å; nearest metal Zn at 2.95 Å", "from_the_defect_Å": 2.53, "in_the_perfect_film": "O at 1.94, 1.94, 1.96 and 2.04 Å; nearest metal Zn at 2.97 Å", "moved_from_there_Å": 0.13, "in_the_perfect_film_in_r²SCAN": {"C_Q_MHz": 17.9, "η": 0.25}, "C_Q_MHz": {"r²SCAN": -18.5, "LAK": -18.8, "HSE06": -19.4}, "η": {"r²SCAN": 0.98, "LAK": 0.98, "HSE06": 0.93}}], "other_atoms_within_4_Å": {"columns": "the atom (and its neighbours), its distance from the defect in Å, C_Q in MHz in the perfect film in r²SCAN, the same here in r²SCAN, LAK and HSE06, and η here in r²SCAN", "rows": ["Ga 40 (4 O) 2.44 10.6 12.4 12.6 12.8 0.45", "O 158 (InGaZn, was InGaZn2) 2.49 -4.43 -4.92 -4.71 -5.10 0.81", "O 78 (In2Zn2) 2.51 -1.64 1.31 -1.24 1.29 0.95", "Zn 60 (4 O) 2.56 21.0 19.4 19.8 19.7 0.22", "Zn 51 (4 O) 3.13 40.6 13.2 13.6 13.7 0.73", "O 151 (GaZn2) 3.19 4.50 4.84 4.56 5.00 0.58", "O 99 (In2Ga) 3.20 4.79 4.68 4.20 4.98 0.15", "O 127 (InGaZn) 3.23 5.44 5.51 5.01 5.78 0.10", "O 73 (Ga2Zn2) 3.23 3.23 3.39 3.24 3.47 0.85", "Ga 42 (4 O) 3.25 -12.0 -12.6 -12.7 -13.2 0.65", "O 79 (InGaZn) 3.25 4.53 4.80 4.45 5.04 0.36", "O 145 (In2Zn2) 3.38 -3.56 2.64 2.55 2.76 0.45", "Zn 67 (4 O) 3.38 29.5 27.1 27.6 27.4 0.55", "Ga 46 (4 O) 3.47 19.7 19.1 19.1 19.9 0.59", "O 138 (GaZn2) 3.51 3.31 3.36 3.20 3.47 0.75", "Zn 58 (4 O) 3.56 41.7 42.5 43.1 42.9 0.65", "O 104 (GaZn3) 3.72 -1.59 1.48 1.44 1.51 0.87", "In 19 (5 O) 3.82 128 143 142 152 0.91", "O 107 (InGaZn) 3.92 4.90 4.86 4.57 5.07 0.23", "In 17 (5 O, was 6 O) 3.94 146 -210 -208 -222 0.89", "O 136 (In2Zn2) 3.97 1.83 1.78 1.69 1.88 0.77"]}, "run_times": ["r²SCAN ground state, with core levels and field gradients, in VASP, 2 runs (168 to 169 atoms): 526 to 593 s each on 16 vCPUs (Intel Xeon).", "LAK ground state, with core levels and field gradients, in VASP (169 atoms): 705 s on 16 vCPUs (Intel Xeon).", "HSE06 ground state, with core levels and field gradients, in VASP (169 atoms): 3,696 s on 16 vCPUs (Intel Xeon)."]}